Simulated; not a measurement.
{"step": "CH3OH* → CH3* + OH*", "face": "C54-TiSi₂(131)", "about": "Part of a network of reactions for the thermal atomic layer deposition of TiSi2 on itself. The slab was cut from the crystal at rev-vdW-DF2's lattice (a = 4.805, b = 8.267, c = 8.541 Å), and is 7.5 Å thick, with its lowest 50% of atoms held and Si and Ti outermost. In rev-vdW-DF2 its surface energy is 10% above that of the lowest face that was tried, (111), at chemical potentials midway between those of the film's equilibria with its two neighbouring solids. In rev-vdW-DF2's tests of this slab with Cl, CO and an adatom, a finer k-mesh than the energies' moved an energy of adsorption by up to 0.01 eV (0.8%), a wider cell (where the site was the same) by 0.008 eV (0.5%), and more held layers by 0.01 eV (0.7%), where the percentages are of those energies' mean size. By rev-vdW-DF2's static energies this ending would take up more Si even at the film's Si-poor limit, so a lone fragment here binds to a face that would probably be partly covered. The film is taken to be this form of the crystal, though it may grow in another, or be amorphous.", "method": "Plane-wave PAW DFT in our DFT code. rev-vdW-DF2 made the structures and vibrations, from starts that learned potentials proposed, and r²SCAN+rVV10, optB88-vdW and RPBE are single points on those structures. optB88-vdW is close kin to rev-vdW-DF2, so their agreement shows little, and RPBE has no dispersion, so it binds large fragments too weakly. A star marks what is adsorbed. Each fragment is alone in its cell on a clean face, where a film that grows is crowded and rough. Energies are electronic, with no zero-point energy unless they say so. The slab is Ti24Si48, with its lowest 36 atoms held, in a cell of 1.11 nm² by 25 Å, with a dipole correction. Its k-mesh is 2×2 shifted for structures and 3×3 shifted for energies, which are extrapolated from a Gaussian smearing of 0.2 eV. Each energy had a search for lower electronic states. rev-vdW-DF2's also tested for a magnet, and the other methods have spin only where it found one. Wavenumbers are with the slab held still, so by the reduced mass the stretch of a bond to one of its atoms is too low, by up to about half where that atom is much the lighter. Reactants and products are each at their lowest found, and apart, from runs that aren't among those timed here. Free molecules and solids were relaxed in rev-vdW-DF2 too, in cells and meshes of their own, and each method has one cutoff for them and the slab. Atoms count as bonded within 1.22 times the sum of their covalent radii plus 0.1 Å, and hollows of different stacking aren't told apart.", "search": "The learned potential PET-MAD began 18 scans and 40 guesses with the bonds half made, and refined the lowest, which it also tried at 24 other places. Another learned potential climbed from 32 copies of the lowest tops. DFT tried 3 of the lowest paths, and a lower one may exist. Moves between sites and conformers are taken to be faster than the step. One calculator jumped between all these structures, which is the likely cause of any warning on its trajectory's energy.", "known_errors": ["Against 15 barriers of small molecules on Ru, Rh, Ir and NiAl, derived from measurements (three are those of functionals that match molecular beams, one of them RPBE), the mean absolute error was 0.41 eV (46% of the mean size) in rev-vdW-DF2, 0.50 (55%) in r²SCAN+rVV10, 0.35 (39%) in optB88-vdW and 0.16 (18%) in RPBE. On average rev-vdW-DF2 put the 7 from the gas 0.56 eV (77%) too low, the 5 splittings on the surface 0.29 eV (31%) too low and the 3 recombinations 0.28 eV (22%) too high. In rev-vdW-DF2, 29 differences between them of over 0.2 eV (0.87 on average) were 58% off, and 86% had the right sign. So rev-vdW-DF2 missed our pass mark (0.2 eV and 25%, with differences under 50% off and 85% right in sign). RPBE met it. Trends between faces are barely tested. No measured case had a halogen, a precursor or a large ligand, or was on Mo or a silicide.", "A random 162 steps were searched again on PET-MAD alone, about three times as hard and from another seed. In rev-vdW-DF2 its top was over 0.1 eV lower (about 14% of a typical barrier) in 24, and that much higher in 11. Only 10 of the lower ones were converged saddles that lead to the products, and those were at most 0.5 eV lower.", "As a test of the program alone, VASP made r²SCAN+rVV10 single points on the same structures for 1099 steps of smaller fragments without spin. Its barriers differed from our DFT code's by a mean 0.004 eV (0.6% of their mean size), and by at most 0.03."], "outcome": "The top is a saddle that was converged on DFT's forces, with a negative curvature along its mode. DFT relaxations from its two sides gave the structures before and after it. Those could stop at 0.05 eV/Å, so either may be a shelf and no true minimum.", "top_above_the_reactants_eV": {"rev-vdW-DF2": 1.28, "r²SCAN+rVV10": 1.3, "optB88-vdW": 1.2, "RPBE": 1.2, "range": "0.10 eV, 8% of their mean size (0.10 eV without RPBE)"}, "top_above_the_free_molecule_eV": {"rev-vdW-DF2": -0.05, "r²SCAN+rVV10": -0.14, "optB88-vdW": -0.16, "RPBE": 0.43, "range": "0.59 eV, 303% of their mean size (0.11 eV without RPBE)", "signs": "differ, but only by RPBE's"}, "reaction_energy_eV": {"rev-vdW-DF2": -1.24, "r²SCAN+rVV10": -1.3, "optB88-vdW": -1.28, "RPBE": -1.12, "range": "0.18 eV, 15% of their mean size (0.06 eV without RPBE)", "signs": "agree"}, "rates": {"about": "By transition-state theory, at kT/h over the highest in free energy of the top and the two sides, with no tunnelling, diffusion or count of equivalent paths. Where two fragments meet, a constant is per site, and is to be multiplied by both coverages. The adsorbate's atoms vibrate harmonically on a rigid slab, with imaginary modes and those under 50 cm⁻¹ raised to that, which understates the entropy of what is loosely bound.", "°C": [200, 300, 400], "forward": {"rev-vdW-DF2_zero_point_change_to_the_top_eV": -0.19, "rev-vdW-DF2_prefactor_over_the_top_at_300_°C_per_s": "5.0e+13", "log10_rate_constant_per_s": {"rev-vdW-DF2": [1.9, 4.1, 5.7], "r²SCAN+rVV10": [1.7, 3.9, 5.5], "optB88-vdW": [2.7, 4.8, 6.2], "RPBE": [2.7, 4.8, 6.2], "range": [1.0, 0.9, 0.7], "range_without_RPBE": [1.0, 0.9, 0.7]}}, "backward": {"rev-vdW-DF2_zero_point_change_to_the_top_eV": -0.04, "rev-vdW-DF2_prefactor_over_the_top_at_300_°C_per_s": "5.9e+13", "log10_rate_constant_per_s": {"rev-vdW-DF2": [-12.7, -8.0, -4.7], "r²SCAN+rVV10": [-13.6, -8.7, -5.3], "optB88-vdW": [-12.3, -7.7, -4.4], "RPBE": [-10.6, -6.3, -3.3], "range": [3.0, 2.4, 2.0], "range_without_RPBE": [1.3, 1.0, 0.9]}}, "from_the_gas": {"about": "Of an ideal gas that is trapped at every collision, and then either leaves or takes this step, on 15 sites a nm².", "collisions_per_site_and_s_at_10_Pa": [14000.0, 13000.0, 12000.0], "log10_chance_per_collision": {"rev-vdW-DF2": [-0.9, -0.9, -0.9], "r²SCAN+rVV10": [-0.2, -0.3, -0.4], "optB88-vdW": [-0.1, -0.2, -0.3], "RPBE": [-5.8, -5.0, -4.4], "range": [5.7, 4.8, 4.1], "range_without_RPBE": [0.8, 0.7, 0.6]}}}, "in_rev-vdW-DF2": {"apart": {"CH3OH*": "O to 1 Ti", "CH3*": "C to 1 Si", "OH*": "O to 1 Ti"}, "along_the_path": {"before": {"eV_against_the_top_on_the_structures_mesh": -1.25, "parting_C1–O5_Å": 1.45, "bonded": "O to 1 Ti"}, "top": {"eV_against_the_top_on_the_structures_mesh": 0.0, "parting_C1–O5_Å": 2.15, "bonded": "O to 1 Ti"}, "after": {"eV_against_the_top_on_the_structures_mesh": -2.24, "parting_C1–O5_Å": 5.02, "bonded": "C to 1 Ti; O to 1 Ti"}}, "at_the_top": {"bonds_to_the_slab_Å": {"O5–Ti(s)": [1.9]}, "own_bonds_Å": {"C1–H2": 1.09, "C1–H3": 1.09, "C1–H4": 1.09, "O5–H6": 0.97}, "bader_charge_e": -0.36, "bader_charges_e": {"C1": 0.0, "H2": 0.06, "H3": 0.05, "H4": 0.05, "O5": -1.08, "H6": 0.56}, "work_function_eV": {"clean": 4.38, "with_it": 4.11}, "d_band_centre_of_the_bonded_atoms_when_clean_eV": 0.95, "moment_of_the_cell_μB": 0.73, "largest_move_of_a_slab_atom_Å": 0.17, "wavenumbers_cm-1": "392i 47 69 91 105 124 315 419 522 552 628 840 1362 1366 3018 3192 3195 3691", "structure_Å": "C1 0.00 0.00 3.21; H2 0.75 -0.63 2.74; H3 -0.10 1.03 2.89; H4 -0.38 -0.29 4.19; O5 -1.61 -0.74 1.99; H6 -2.35 -0.36 2.49; Ti(s) -1.60 -0.90 0.10"}}, "notes": ["No barrier was sought between the gas and its adsorbed state."], "run_times": ["a search for a fragment's poses with the learned potential PET-MAD (78 atoms): 232 s on 16 vCPUs (AMD EPYC).", "a search for a step's saddles with the learned potential PET-MAD (78 atoms): 721 s on 16 vCPUs (AMD EPYC).", "rev-vdW-DF2 search for a saddle and its ends in our DFT code, with the learned potential PET-MAD choosing the steps, 3 runs (78 atoms): 839 to 1,955 s each on 16 vCPUs (AMD EPYC, Intel Xeon).", "rev-vdW-DF2 relaxation of a slab in our DFT code (72 atoms): 31 s on 16 vCPUs (AMD EPYC).", "rev-vdW-DF2 single point on a slab in our DFT code, with a search for lower electronic states, 4 runs (72 to 78 atoms): 14 to 1,022 s each on 16 vCPUs (AMD EPYC, Intel Xeon).", "r²SCAN+rVV10 single point on a slab in our DFT code, with a search for lower electronic states, 3 runs (72 to 78 atoms): 104 to 300 s each on 16 vCPUs (AMD EPYC).", "optB88-vdW single point on a slab in our DFT code, with a search for lower electronic states, 3 runs (72 to 78 atoms): 31 to 635 s each on 16 vCPUs (AMD EPYC, Intel Xeon).", "RPBE single point on a slab in our DFT code, with a search for lower electronic states, 3 runs (72 to 78 atoms): 40 to 358 s each on 16 vCPUs (AMD EPYC, Intel Xeon).", "searches for saddles and their ends with a learned potential, and not DFT (78 atoms): 36 s on one shared H100.", "rev-vdW-DF2 force constants of an adsorbate by finite differences in our DFT code, 2 runs (78 atoms): 694 to 802 s each on 16 vCPUs (AMD EPYC, Intel Xeon)."]}